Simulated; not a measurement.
{"formula": "Ni3(PO4)2", "space_group": "P2_1/c", "property": "vacancy", "of": {"defect": "O vacancy", "site": ["O", "4e", 0.4489, 0.7003, 0.8269], "charge": 0}, "method": {"name": "r²SCAN+U (U = 2.4 eV on Ni) supercell, relaxed in a fixed cell", "program": "dft", "known_error": ""}, "notes": ["It is in a ferrimagnetic supercell of 104 atoms that repeats every 11.1 Å.", "With a U, the energy of elemental O has a shift that is fitted to measured formation enthalpies.", "In the compound the chemical potential of O is at most its element's, and wherever it is lower, the vacancy costs less by as much.", "Only the neutral defect was calculated, though in a crystal with a gap a charged one may cost less.", "An element's sites are numbered in the order in which the structure lists them.", "The remaining notes are on the crystal's structure and ground state.", "In our tests on oxides of divalent Mn or Ni, the gap in r²SCAN with a U was mostly too narrow, by up to 1.8 eV.", "r²SCAN+U can choose the wrong magnetic order, or give one to a crystal that really has none."], "caution": "Some of these results are doubtful; see the notes after them.", "values": {"formation_energy_with_its_atom_put_in_its_element_eV": 4.87, "element_as": "O₂'s fitted energy", "change_of_net_moment_muB": 0.0}, "structure": {"cell": {"a": 5.833, "b": 4.705, "c": 10.119, "beta": 91.07}, "sites": [["Ni", "2a", 0, 0, 0], ["Ni", "4e", 0.2575, 0.0133, 0.7261], ["P", "4e", 0.249, 0.578, 0.9052], ["O", "4e", 0.0341, 0.7345, 0.838], ["O", "4e", 0.2325, 0.2452, 0.3986], ["O", "4e", 0.2437, 0.6922, 0.0478], ["O", "4e", 0.4489, 0.7003, 0.8269]], "relaxed_in": "r²SCAN+U (U = 2.4 eV on Ni)", "starting_structure": "a measured one from the Crystallography Open Database"}, "ground_state": {"method": "r²SCAN+U", "program": "dft", "energy_above_hull_meV_per_atom": 0, "magnetic_order": "ferrimagnetic", "kind_of_order_is_decided_in_this_method": false}, "notes_on_the_results": {"notes": ["Of the sites that DFT relaxed, the cheapest is O4.", "Relaxing moves the nearest atom, P, by 0.21 Å inwards. The only distance that shortens by 0.4 Å or more, to under 3.6 Å, is Ni–P, from 3.21 to 2.67 Å.", "The crystal's gap in r²SCAN+U is 3.91 eV, and the vacancy leaves 2.0 electrons in it, about 0.4 eV above the valence band, and 2.0 empty states in it, about 3.4 eV above the valence band.", "Taken as a simple anion's, the vacancy frees two electrons. A U can hold them on single atoms, so relaxations were started with them on chosen atoms, and with none chosen. In the lowest, no single atom with a U takes up much of them. Every start ended in that state. Other placements may be lower.", "A learned potential (PET-OMat) gave DFT its first guesses, and found no other low minimum by pushing the atoms around this vacancy. Also relaxed: another O4, 0.01 eV higher (its largest move is P's 0.23 Å and its highest filled level lies about 0.7 eV above the valence band); O3, 0.08 eV higher (its largest move is P's 0.16 Å and its highest filled level lies about 0.7 eV above the valence band); another O3, 0.10 eV higher (its largest move is P's 0.16 Å and its highest filled level lies about 0.9 eV above the valence band); O2, 0.10 eV higher; another O2, 0.11 eV higher; O1 from its first guess, 0.33 eV higher; another O1, 0.34 eV higher; O1 from a pushed guess, 2.31 eV higher.", "The remaining notes are on the crystal's structure and ground state.", "The magnetic order is undecided, since the lowest states are too close to rank with confidence.", "The gap depends on the order: in r²SCAN+U and on the same k-points, another state, with opposed spins and no net moment, has a gap that is 0.06 eV wider."]}, "run_times": {"this_property": ["The learned potential PET-OMat, relaxations of a supercell with a vacancy (103 atoms, 8 defect positions): 3.2 min on 16 vCPUs (AMD EPYC).", "r²SCAN+U relaxation in a fixed cell, 28 runs (5 k-points, spin-polarised): from 61 s (104 atoms, 5 steps) to 2.6 min (103 atoms, 7 steps) on 16 vCPUs (AMD EPYC), summing to 48 min.", "r²SCAN+U single point (26 atoms, 20 k-points, spin-polarised): 24 s on 4 vCPUs (AMD EPYC).", "r²SCAN+U single point, 7 runs (spin-polarised): from 25 s (26 atoms, 64 k-points) to 2.5 min (103 atoms, 16 k-points) on 16 vCPUs (AMD EPYC), summing to 14 min.", "Together these used 18 vCPU-hours.", "Its runs, timed or not, include those on the perfect crystal, but not any shared ones behind its element's energy."]}}